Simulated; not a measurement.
{"subject": "cubic SrTiO₃ with H on 1.23% of the O sites (6.2×10²⁰ cm⁻³)", "series": ["Dopants on 1.23% of the O sites of cubic SrTiO₃ (6.2×10²⁰ cm⁻³)", "H on O in cubic SrTiO₃"], "host": {"name": "cubic SrTiO₃", "space_group": "Pm-3m", "conventional_vectors_ang": {"a": [3.907, 0.0, 0.0], "b": [0.0, 3.907, 0.0], "c": [0.0, 0.0, 3.907]}, "about": "Its lattice was relaxed beforehand in our DFT code, with r²SCAN. It's kept cubic, as at room temperature, though its octahedra would turn at 0 K.", "conduction_edge_at": "Γ", "valence_edge_at": "R"}, "cell": {"about": "One neutral dopant in a periodic cell with the undoped lattice, so the dopants form an ordered array, all of them substitutional, with no pairs, clusters or compensating defects. It doesn't show whether so much can be dissolved, or how much of it would be active in a real sample. In particular, one neutral dopant can't form a negative DX centre by taking another's electron.", "formula": "Sr27Ti27O80H", "nearest_dopants_apart_ang": 11.7, "vectors_ang": [[11.72, 0.0, 0.0], [0.0, 11.72, 0.0], [0.0, 0.0, 11.72]]}, "structure": {"method": "r²SCAN in VASP 6.6.1 (our patched build), on a k-mesh of 3×3×3, through Γ, with our own optimiser. PBEsol first relaxed 6 starts with no symmetry in a cell of 80 atoms: the dopant on its site, with its neighbours moved out or in, with a bond broken in either of two ways, and shaken. r²SCAN then relaxed the lowest few there, each with the symmetry that it nearly had, and the best once more with no symmetry and a bond stretched. The lowest, and up to three others that might be lower at this concentration, were then relaxed in this cell. A form with less symmetry is taken only if it's lower by about 0.03 eV. In r²SCAN, a dopant whose valence differs from the replaced atom's began with a moment, and unless one is given lost it, or was lower without it. A hybrid's own relaxation, which wasn't run, might trap a carrier that this leaves free.", "site": "O site, beside 2 Ti", "point_group": "4/mmm", "keeps_the_site's_symmetry": true, "dopant's_move_ang": 0.0, "bonds_ang": ["Ti 2.021", "Ti 2.021"], "the_replaced_atom's_bonds_ang": ["Ti 1.953", "Ti 1.953"], "atoms_near_the_dopant_ang": ["H 0.000 0.000 0.000", "Ti 2.021 0.000 0.000", "Ti -2.021 0.000 0.000", "O 1.853 -1.929 0.000", "O 1.853 0.000 -1.929", "O 1.853 0.000 1.929", "O 1.853 1.929 0.000", "O -1.853 -1.929 0.000", "O -1.853 0.000 -1.929", "O -1.853 0.000 1.929", "O -1.853 1.929 0.000", "Sr 0.000 -1.982 -1.982", "Sr 0.000 -1.982 1.982", "Sr 0.000 1.982 -1.982", "Sr 0.000 1.982 1.982", "O 3.883 0.000 0.000", "O -3.883 0.000 0.000", "O 0.000 0.000 3.975", "O 0.000 0.000 -3.975", "O 0.000 3.975 0.000", "O 0.000 -3.975 0.000"]}, "lattice_strain": {"method": "r²SCAN in VASP 6.6.1 (our patched build): the doped cell's stress, less the undoped cell's and corrected for the plane waves' cutoff and the forces left on its atoms, over the host's stiffness. This is the strain that would free the cell, to first order, averaged over the dopant's orientations. It includes the free carriers' own effect. The bands below are at the undoped lattice, and the gap's further change is the undoped host's under this strain, in r²SCAN.", "known_error": "Against measured lattices, for 17 dopants in Si, Ge, diamond, GaAs, GaSb and two oxides, the median error in the strain over the dopants' density was 0.25 Å³, or 9%, with every sign right, which passed our check. In those oxides, Nb's in SrTiO₃ was 1% too large, and Sn's in In₂O₃ 37% too small. It has no layered host.", "mean_linear_strain_percent": 0.011, "linear_strain_over_the_dopants'_density_ang3": 0.18, "gap's_further_change_eV": -0.001}, "bands": {"method": "Each method is a self-consistent run in VASP 6.6.1 (our patched build) on the structure above, with a Gaussian smearing of 0.08 eV and no spin–orbit coupling. Our own script unfolds its orbitals by projecting them on the host's Bloch states. A doped cell's band edge is where most of the weight of the host's edge state has gone, so the dopant's own states may lie in the gap beyond it. Where the dopant splits degenerate states, an edge or valley is the mean of those that fold onto one k-point of the cell. Changes are from the same cell with no dopant, and an edge's own shift is against the mean potential at the cores of the host's atoms beyond the dopant's neighbours. A share on an atom is that of the weight within all the atoms' spheres. Carriers count as free where over half of their orbital (or 35%, if that gives a whole number of them) lies on the host's few states nearest the edge, or nearly all on its nearest dozen, and the edge itself holds some. Two filled orbitals that share one such state evenly count as one. The plane waves reach 430 eV, with the PAW files H_GW, O_GW, Sr_sv and Ti_sv. The undoped host's Fermi surface for that many carriers comes from fine k-meshes of its primitive cell, in the same method, at 0 K, and gives the rigid bands' values. The unfolded band's shift and slope at 4 pairs of k-points then give the values with the dopant, and those with the same carriers in a uniform background in its place. Those points lie away from the array's Bragg planes, on HSE06's surface for the nearest of 0.5, 1, 2 or 3 carriers in the cell. An ordered array also slows an orbital just by mixing in the host's states that it folds nearby, as a random alloy wouldn't. So the slope is divided by that which the same mixture of up to 14 of the nearest would have in the rigid bands. The Fermi level and the edges keep the array's repulsion between those states, except among nearly level ones, whose mean is taken. The optical mass is ne²/ε₀ωp², with ωp unscreened, so a measured plasma edge lies lower by about √ε∞. It has no enhancement by phonons. None of these functionals has the carriers' dynamical screening, which narrows a real doped crystal's gap, and only the hybrid has part of their exchange. The array folds host states near the conduction edge onto each other, and the dopant's self-consistent potential mixes them. The scattering potential is the root-mean-square matrix element between those that first become nearly level, about 0.04 eV from the edge and 0.54 Å⁻¹ apart, times the cell's volume. Where a second band is nearly level at the same wavevector, the mean includes the element with it too, which may be zero by symmetry. In the Born approximation the rate of scattering between them goes as its square. It isn't a mobility, and says nothing of scattering between other states. It's left out where the dopant mixes them strongly with further levels.", "known_error": "The masses missed our check against measured plasma energies: for 10 pairs of host and dopant, HSE06's median error was 32%, and the meta-GGAs' 19 to 34%. In HSE06, Mo in In₂O₃ got no mass, and counts as a miss. P in Ge was within 1%, Sn in In₂O₃ about 10% too light, C in GaAs 45% too heavy, and Nb in SrTiO₃ 65% too light. Two labs' masses for Al in ZnO themselves differ by a factor of 1.8. The rise of the absorption edge, or of the Fermi level over the valence edge, missed our check: for 10 donors in oxides and GaN, HSE06's was always above the measured one, by a median of 0.24 eV, or 82%, and the meta-GGAs' by 0.23 to 0.29 eV. It had the right order in 39 of the 41 pairs of one lab's samples that differ by over 0.05 eV. The gap's narrowing by carriers missed our check: for Si in β-Ga₂O₃ and Zn in GaAs, HSE06 gave only about 12% of that inferred from measurements, and the meta-GGAs about 5%. In our tests on F in ZnO and Al in Si, a cutoff of 620 eV with finer grids moved the meta-GGAs' change of gap, Fermi level and mass by at most 1%. For Al in 54 atoms of Si, a finer k-mesh moved HSE06's by 3%, 1% and under 1%. The array's shape matters. For 147 dopants in two shapes of cell, scaled to one concentration, r²SCAN's change of gap differed by a median of 0.012 eV (28% of it), and for one in ten by over 0.04 eV, or more than its own size. Between two shapes of cell, for 120 donors and acceptors in r²SCAN, the dopant's effect on the Fermi level differed by a median of 0.006 eV (2% of its depth), and for one in ten by over 0.04 eV (9%). Its effect on the mass differed by under 4% of the mass for nine in ten.", "r²SCAN, a meta-GGA": {"k_mesh": "4×4×4, shifted off Γ", "spin": "It was run without spin.", "outcome": "Each dopant gives 1 free electron to the host's conduction band, or 6.2×10²⁰ cm⁻³.", "undoped_gap_eV": 2.279, "gap_change_eV": 0.094, "conduction_edge": {"shift_eV": 0.047, "weight_kept_percent": 99, "on_the_dopant_percent": 0.0}, "valence_edge": {"shift_eV": -0.047, "weight_kept_percent": 96, "on_the_dopant_percent": 0.0, "split_between": [{"shift_eV": -0.252, "weight_percent": 12}, {"shift_eV": -0.019, "weight_percent": 84}]}, "free_electrons": {"with_the_dopant": {"fermi_level_above_the_conduction_edge_eV": 0.108, "fermi_level_above_the_valence_edge_eV": 2.481, "optical_mass_in_electron_masses": 0.746, "unscreened_plasma_energy_eV": 1.07}, "undoped_in_a_uniform_background": {"gap_change_eV": 0.052, "fermi_level_above_the_conduction_edge_eV": 0.112, "optical_mass_in_electron_masses": 0.714, "unscreened_plasma_energy_eV": 1.1}, "undoped_with_rigid_bands": {"fermi_level_above_the_conduction_edge_eV": 0.112, "optical_mass_in_electron_masses": 0.711, "unscreened_plasma_energy_eV": 1.1, "states_at_the_fermi_level_per_eV_cm3": 9.3e+21}, "rigid_bands'_change_with_spin_orbit_coupling": {"fermi_level's_depth_eV": 0.009, "optical_mass_percent": 2}}, "band_at_the_fermi_surface": {"slope_over_the_undoped_band's": 0.95, "at_each_pair_of_k_points": [0.99, 0.92, 0.92, 0.99], "with_only_the_seven_nearest_put_down_to_the_array": 0.95, "with_the_array's_own_slowing": 0.95, "weight_kept_percent": 99, "on_the_dopant_percent": 0.0, "on_the_replaced_atom_when_undoped_percent": 0.0}, "scattering_potential_for_electrons_eV_ang3": 7.0}, "TASK, a meta-GGA made for band gaps": {"k_mesh": "4×4×4, shifted off Γ", "spin": "It was run without spin.", "outcome": "Each dopant gives 1 free electron to the host's conduction band, or 6.2×10²⁰ cm⁻³.", "undoped_gap_eV": 2.708, "gap_change_eV": 0.101, "conduction_edge": {"shift_eV": 0.053, "weight_kept_percent": 99, "on_the_dopant_percent": 0.0}, "valence_edge": {"shift_eV": -0.048, "weight_kept_percent": 96, "on_the_dopant_percent": 0.0, "split_between": [{"shift_eV": -0.252, "weight_percent": 12}, {"shift_eV": -0.018, "weight_percent": 84}]}, "free_electrons": {"with_the_dopant": {"fermi_level_above_the_conduction_edge_eV": 0.099, "fermi_level_above_the_valence_edge_eV": 2.908, "optical_mass_in_electron_masses": 0.774, "unscreened_plasma_energy_eV": 1.05}, "undoped_in_a_uniform_background": {"gap_change_eV": 0.059, "fermi_level_above_the_conduction_edge_eV": 0.103, "optical_mass_in_electron_masses": 0.742, "unscreened_plasma_energy_eV": 1.07}, "undoped_with_rigid_bands": {"fermi_level_above_the_conduction_edge_eV": 0.102, "optical_mass_in_electron_masses": 0.744, "unscreened_plasma_energy_eV": 1.07, "states_at_the_fermi_level_per_eV_cm3": 1e+22}}, "band_at_the_fermi_surface": {"slope_over_the_undoped_band's": 0.96, "at_each_pair_of_k_points": [0.99, 0.94, 0.94, 0.98], "with_only_the_seven_nearest_put_down_to_the_array": 0.96, "with_the_array's_own_slowing": 0.96, "weight_kept_percent": 99, "on_the_dopant_percent": 0.0, "on_the_replaced_atom_when_undoped_percent": 0.0}, "scattering_potential_for_electrons_eV_ang3": 7.0}, "LAK, a meta-GGA made for gaps and bonding": {"k_mesh": "4×4×4, shifted off Γ", "spin": "It was run without spin.", "outcome": "Each dopant gives 1 free electron to the host's conduction band, or 6.2×10²⁰ cm⁻³.", "undoped_gap_eV": 2.488, "gap_change_eV": 0.093, "conduction_edge": {"shift_eV": 0.047, "weight_kept_percent": 99, "on_the_dopant_percent": 0.0}, "valence_edge": {"shift_eV": -0.046, "weight_kept_percent": 96, "on_the_dopant_percent": 0.0, "split_between": [{"shift_eV": -0.249, "weight_percent": 12}, {"shift_eV": -0.019, "weight_percent": 85}]}, "free_electrons": {"with_the_dopant": {"fermi_level_above_the_conduction_edge_eV": 0.104, "fermi_level_above_the_valence_edge_eV": 2.685, "optical_mass_in_electron_masses": 0.781, "unscreened_plasma_energy_eV": 1.05}, "undoped_in_a_uniform_background": {"gap_change_eV": 0.053, "fermi_level_above_the_conduction_edge_eV": 0.109, "optical_mass_in_electron_masses": 0.747, "unscreened_plasma_energy_eV": 1.07}, "undoped_with_rigid_bands": {"fermi_level_above_the_conduction_edge_eV": 0.108, "optical_mass_in_electron_masses": 0.745, "unscreened_plasma_energy_eV": 1.07, "states_at_the_fermi_level_per_eV_cm3": 9.5e+21}}, "band_at_the_fermi_surface": {"slope_over_the_undoped_band's": 0.95, "at_each_pair_of_k_points": [0.99, 0.92, 0.92, 0.99], "with_only_the_seven_nearest_put_down_to_the_array": 0.95, "with_the_array's_own_slowing": 0.95, "weight_kept_percent": 98, "on_the_dopant_percent": 0.0, "on_the_replaced_atom_when_undoped_percent": 0.0}, "scattering_potential_for_electrons_eV_ang3": 5.0}, "no_result": {"HSE06": "It wasn't run in this cell."}, "agreement": "The methods agree on the number of free carriers. At the undoped lattice the gap widens in r²SCAN, TASK and LAK. Against the rigid bands', the optical mass changes by no more than 8% in r²SCAN, TASK and LAK."}, "run_times": ["PBEsol relaxation of a doped cell in VASP, 6 runs (80 atoms): 1,010 to 1,896 s each on 8 vCPUs (AMD EPYC, Intel Xeon).", "r²SCAN relaxation of a doped cell in VASP, 4 runs (80 to 135 atoms): 881 to 4,034 s each on 32 vCPUs (AMD EPYC, Intel Xeon).", "r²SCAN bands of the doped cell in VASP (135 atoms): 2,724 s on 32 vCPUs (AMD EPYC).", "r²SCAN stress of the doped cell in VASP (135 atoms): 2,469 s on 32 vCPUs (AMD EPYC).", "r²SCAN stress of the undoped cell in VASP (135 atoms): 1,156 s on 32 vCPUs (AMD EPYC).", "r²SCAN bands of the undoped cell in VASP (135 atoms): 1,382 s on 32 vCPUs (AMD EPYC).", "r²SCAN bands of the undoped cell with carriers in a uniform background in VASP (135 atoms): 2,423 s on 32 vCPUs (Intel Xeon).", "TASK bands of the doped cell in VASP (135 atoms): 3,937 s on 32 vCPUs (AMD EPYC).", "TASK bands of the undoped cell in VASP (135 atoms): 2,376 s on 32 vCPUs (AMD EPYC).", "TASK bands of the undoped cell with carriers in a uniform background in VASP (135 atoms): 2,158 s on 32 vCPUs (AMD EPYC).", "LAK bands of the doped cell in VASP (135 atoms): 2,092 s on 32 vCPUs (AMD EPYC).", "LAK bands of the undoped cell in VASP (135 atoms): 1,164 s on 32 vCPUs (AMD EPYC).", "LAK bands of the undoped cell with carriers in a uniform background in VASP (135 atoms): 1,517 s on 32 vCPUs (AMD EPYC)."]}